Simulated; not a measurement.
{"formula": "MgFe2NiC", "space_group": "P4/mmm", "property": "electric field gradients and quadrupole couplings", "method": {"name": "r²SCAN", "program": "our DFT code", "known_error": "In our tests on 74 crystals, none a known magnet or with a U, 83 quadrupole couplings lay typically 10% from the measured ones, but small ones can be far off, and in four salts with nearly degenerate d orbitals Fe's Mössbauer splittings were mostly 1.6 to 3 times too large."}, "notes": ["The gradients are for atoms at rest. Vzz is the tensor's principal value of largest size. A coupling is the size of eQVzz/h, for the isotope's tabulated quadrupole moment Q (Stone, IAEA, INDC(NDS)-0833, 2021).", "The gradient at Ni is less sure than the known error says. In our repeats of gradients over 0.3 × 10²¹ V/m² that passed our other checks, our DFT code's and VASP's sizes differed by over a quarter at 17 of 48 sites of Ni and 12 of 44 of Ir, against 4% of all others.", "The gradients are those of the magnetic state, whose order, uneven filling of the orbitals or slight distortion can give a site a gradient or an asymmetry that the structure's symmetry forbids. Where it makes a site's atoms differ, the largest is given. An NQR line leaves out the hyperfine field of that order, which would split it.", "The remaining notes are on the crystal's structure and ground state.", "r²SCAN puts the magnetic metals Cr, Fe and Co too low in energy beside many of their compounds, so one that has been made can seem unstable, most of all where that element is among its competing phases.", "r²SCAN can give a metal moments that are too large, or that the real one lacks, and can choose the wrong order."], "caution": "Some of these results are doubtful; see the notes after them.", "structure": {"cell": {"a": 3.857, "c": 3.859}, "sites": [["Mg", "1a", 0, 0, 0], ["Fe", "2e", 0, 0.5, 0.5], ["Ni", "1c", 0.5, 0.5, 0], ["C", "1d", 0.5, 0.5, 0.5]], "relaxed_in": "r²SCAN", "starting_structure": "a calculated one from the Alexandria database"}, "values": {"sites": {"Mg": {"Vzz_1e21_V_per_m2": -0.59, "asymmetry": 0.74, "Vzz_axis": "along c", "isotope": "25Mg", "quadrupole_coupling_size_MHz": 2.85, "highest_NQR_line_MHz": 0.787}, "Fe": {"Vzz_1e21_V_per_m2": -10.4, "asymmetry": 0.36}, "Ni": {"Vzz_1e21_V_per_m2": 1.0, "asymmetry": 0.44, "isotope": "61Ni", "quadrupole_coupling_size_MHz": 3.91, "highest_NQR_line_MHz": 2.02}, "C": {"Vzz_1e21_V_per_m2": -0.41, "asymmetry": 0.82}}}, "ground_state": {"method": "r²SCAN", "program": "our DFT code", "energy_above_hull_meV_per_atom": 122, "magnetic_order": "antiferromagnetic"}, "notes_on_the_results": {"notes": ["At Fe, Ni and C, a coarser mesh of k-points may change the gradient by up to a quarter, or by 0.04 × 10²¹ V/m² where it is small.", "Where the asymmetry is near 1, Vzz's sign and axis say little.", "The remaining notes are on the crystal's structure and ground state.", "In its magnetic order, a distortion strains the crystal by up to 2.6%, which is averaged out in the structure that is given."]}, "run_times": {"this_property": ["Our DFT code, r²SCAN single point with electric field gradients, 2 runs (10 atoms, spin-polarised): 64 s (1,638 k-points) and 78 s (3,300 k-points) on 16 vCPUs (AMD EPYC)."]}}